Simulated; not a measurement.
{"formula": "La6TeBr8", "space_group": "R-3", "property": "band gap", "method": {"name": "HSE06, without phonons or spin–orbit coupling, but for the values that name the coupling", "program": "dft", "known_error": "In our tests HSE06 closed several narrow gaps, of up to 0.3 eV, and an optical one of 0.75 eV. A zero can also be false where the real crystal has a lower symmetry."}, "notes": ["The calculation keeps the crystal's symmetry, so it could miss a gap that needs orbitals or charges to order, or atoms to pair."], "values": {"band_gap_eV": 0.0, "band_gap_with_spin_orbit_eV": 0.0}, "structure": {"cell": {"a": 7.464, "c": 30.187}, "sites": [["La", "18f", -0.0031, 0.3452, 0.0575], ["Te", "3a", 0, 0, 0], ["Br", "6c", 0, 0, 0.3342], ["Br", "18f", 0.0027, 0.6781, 0.1175]], "relaxed_in": "r²SCAN+rVV10", "starting_structure": "a calculated one from the Alexandria database"}, "ground_state": {"method": "r²SCAN+rVV10", "program": "dft", "energy_above_hull_meV_per_atom": 69, "band_gap_eV": 0.0, "band_gap_with_spin_orbit_eV": 0.0, "magnetic_order": "none"}, "notes_on_the_results": {"notes": ["When HSE06 is made self-consistent with spin–orbit coupling, there is still no gap."]}, "run_times": {"this_property": ["HSE06 single point with band energies (15 atoms, 32 k-points, bands at 4 k-points): 78 s on 16 vCPUs (Intel Xeon).", "r²SCAN+SOC single point with band energies (15 atoms, 81 k-points, with a search for the band edges over many further k-points): 50 s on 16 vCPUs (Intel Xeon).", "HSE06+SOC single point with band energies (15 atoms, 32 k-points, bands at 2 k-points): 6.3 min on 32 vCPUs (Intel Xeon).", "r²SCAN single point (15 atoms, 25 k-points): 10 s on 4 vCPUs (Intel Xeon).", "r²SCAN single point (15 atoms, 196 k-points): 16 s on 16 vCPUs (Intel Xeon).", "r²SCAN single point with band energies (15 atoms, 108 k-points, bands at 98 k-points): 16 s on 16 vCPUs (AMD EPYC).", "Together these used 4.1 vCPU-hours."]}}